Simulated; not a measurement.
{"material": "amorphous Mg₀.₆P₀.₄O₁.₆ on monolayer WS₂", "family": "amorphous insulators on monolayer channels", "design": {"channel": "WS2", "host": "Mg", "guest": "P", "share": 0.4, "nitrogen": 0}, "what": "one periodic stack of amorphous Mg₀.₆P₀.₄O₁.₆ and monolayer WS₂, with two interfaces", "formula": "Mg30W12H8O84P20S24", "method": "A stack is periodic, with one perfect trigonal prismatic sheet of 12 formula units between the two faces of a film of the insulator. The film was melted and quenched alone by the learned potential PET-MAD, with every mass set to 25 u, and four hydrogens on each face, which extra anions balance (two H₂O in an oxide). Restraints kept it within 21 Å, the anions apart, and each hydrogen on an anion near its face. That potential, with D3's dispersion, laid the sheet on the film and set the stack's height. Then r²SCAN+rVV10 relaxed its atoms for up to about eight steps at Γ, and r²SCAN at one other k-point lined up the sheet and the film's middle by the potentials at their atoms. The insulator's edges are medians over 6 cells of the glass alone, which PET-MAD quenched and r²SCAN relaxed. They are from PBE0 with 1/ε∞ of exact exchange, in one snapshot of PET-MAD's zero-point and 300 K vibrations. The sheet is cut from the 2H crystal, as r²SCAN+rVV10 relaxes that. Its edges are the free sheet's in HSE06, each moved as spin–orbit coupling moves r²SCAN's. The code is our DFT code, but for the crystal, the spin–orbit shifts and the glass's ε∞, which are VASP's.", "check_against_measurements": {"summary": "This method failed its check, against 20 barriers for holes by photoemission on MoS₂ and WS₂ of one or more layers. A change of insulator was 1.31 eV off (root mean square), where 0.5 was allowed and predicting no change gives 1.28. The values were 1.0 eV off, and the worst, one each of TiO₂ and ZnO, 2.5 eV. Three changes of channel on silica were 0.95 eV off, against 0.57. Six conduction edges by internal photoemission were from 0.4 eV too low to 1.4 eV too high. These figures are from before hydrogen was tethered to the anions in the melt. The channel's gap, which the barrier for electrons subtracts, is unchecked, as are the density, the permittivity and the bonds.", "properties": {}}, "caveats": ["The barriers rest on the dipoles of the film's faces, which the potential and the assumed amount of hydrogen set, and the standard errors leave that out. The potential feels no long-range field, and nothing keeps a film unpolarised. So a stack's barriers are for the film's middle, between faces whose own can differ by 2 eV. An insulator that is grown on a sheet may meet it quite differently, and its screening of the sheet's gap isn't included.", "A stack has a gap if r²SCAN gives it over 0.3 eV at its one k-point. The others are averaged in, and the mean is unsound if they are the majority.", "By our own rule, a cell is partly crystallised if its cations' strongest Bragg peak is over half a perfect crystal's. Glassy ones have 0.15 to 0.4 of it, and some lie between.", "The hybrid's gaps of these glasses can miss those of real films by about 2 eV either way. Silica's is 9.9 eV against a measured 8.9 (Afanas'ev and Stesmans, 2000).", "The quick quench leaves defects in some films, such as molecules of water, or silicon with under four anions."], "this_stack": {"electron_barrier_ev": 2.458, "hole_barrier_ev": 3.85, "r2scan_gap_at_one_k_point_ev": 2.466}, "mean_of_all_stacks": {"electron_barrier_ev": 3.251, "hole_barrier_ev": 3.06, "percent_with_a_gap": 62.5}, "partly_crystallised": false, "strongest_bragg_peak_of_the_cations": 0.213, "closest_pair_across_without_hydrogen": {"atoms": "S–O", "angstrom": 2.84}, "hydrogens_on_no_anion": 0, "oxygens_with_two_or_more_hydrogens": 2, "quench_ps": 15.9, "structure_from_learned_potential": {"lattice_angstrom": [[10.97, 0.0, 0.0], [-5.485, 9.5, 0.0], [0.0, 0.0, 24.515]], "sites_fractional": [["W", 0.1856, 0.6973, 0.0556], ["S", 0.8514, 0.3622, 0.9919], ["S", 0.8513, 0.3639, 0.1196], ["W", 0.3519, 0.0296, 0.0562], ["S", 0.0181, 0.696, 0.9914], ["S", 0.0194, 0.6963, 0.1181], ["W", 0.1847, 0.196, 0.0563], ["S", 0.8516, 0.8631, 0.9918], ["S", 0.8511, 0.8614, 0.1193], ["W", 0.3515, 0.5297, 0.056], ["S", 0.0177, 0.1955, 0.993], ["S", 0.0181, 0.1963, 0.12], ["W", 0.518, 0.8638, 0.0552], ["S", 0.1839, 0.5299, 0.9932], ["S", 0.1849, 0.5299, 0.1196], ["W", 0.5182, 0.3622, 0.0563], ["S", 0.1853, 0.0301, 0.9923], ["S", 0.1841, 0.0288, 0.1199], ["W", 0.6844, 0.6962, 0.0554], ["S", 0.3523, 0.3621, 0.9932], ["S", 0.3518, 0.3639, 0.1197], ["W", 0.8509, 0.0291, 0.0561], ["S", 0.517, 0.6961, 0.9919], ["S", 0.5182, 0.6974, 0.1187], ["W", 0.6845, 0.196, 0.056], ["S", 0.3515, 0.8642, 0.9916], ["S", 0.3517, 0.8626, 0.1196], ["W", 0.8516, 0.5292, 0.0554], ["S", 0.518, 0.1961, 0.9923], ["S", 0.5184, 0.1966, 0.1202], ["W", 0.0184, 0.8625, 0.0555], ["S", 0.6839, 0.5286, 0.992], ["S", 0.6851, 0.5303, 0.119], ["W", 0.0172, 0.3622, 0.0562], ["S", 0.6856, 0.0304, 0.9919], ["S", 0.6842, 0.029, 0.1196], ["O", 0.5993, 0.2002, 0.4749], ["P", 0.906, 0.7176, 0.8099], ["O", 0.4289, 0.8983, 0.5159], ["O", 0.8069, 0.7792, 0.3123], ["Mg", 0.9435, 0.988, 0.8142], ["P", 0.2493, 0.1219, 0.4075], ["O", 0.4301, 0.0033, 0.7098], ["O", 0.0228, 0.2695, 0.3084], ["O", 0.1957, 0.6449, 0.3543], ["O", 0.2805, 0.7734, 0.6664], ["O", 0.2688, 0.2406, 0.4524], ["O", 0.4638, 0.0584, 0.5998], ["P", 0.6247, 0.6193, 0.5407], ["O", 0.1326, 0.2838, 0.6102], ["O", 0.4274, 0.4825, 0.6473], ["O", 0.5504, 0.0159, 0.8085], ["O", 0.5675, 0.5059, 0.7341], ["O", 0.8055, 0.1833, 0.4366], ["Mg", 0.3248, 0.371, 0.5796], ["P", 0.8938, 0.3431, 0.6998], ["O", 0.8895, 0.66, 0.2205], ["O", 0.0838, 0.305, 0.423], ["O", 0.0122, 0.6589, 0.5687], ["Mg", 0.5424, 0.5234, 0.3913], ["Mg", 0.9472, 0.1565, 0.3739], ["P", 0.0534, 0.6347, 0.3645], ["Mg", 0.0968, 0.4393, 0.6088], ["Mg", 0.3817, 0.6595, 0.3716], ["O", 0.1964, 0.3796, 0.9016], ["Mg", 0.3427, 0.647, 0.8031], ["O", 0.8879, 0.7043, 0.7468], ["P", 0.2917, 0.8635, 0.7157], ["O", 0.5266, 0.5796, 0.2266], ["P", 0.2302, 0.3594, 0.4461], ["Mg", 0.1253, 0.2489, 0.7515], ["O", 0.9709, 0.3447, 0.8625], ["O", 0.2861, 0.0304, 0.4409], ["O", 0.7382, 0.7837, 0.6819], ["Mg", 0.681, 0.7098, 0.7559], ["O", 0.5928, 0.7255, 0.3693], ["O", 0.7768, 0.4714, 0.285], ["O", 0.7097, 0.7552, 0.5805], ["Mg", 0.9592, 0.2514, 0.4948], ["P", 0.0043, 0.5538, 0.5194], ["P", 0.4262, 0.4852, 0.271], ["O", 0.5619, 0.7981, 0.7863], ["O", 0.814, 0.378, 0.7445], ["P", 0.1005, 0.3374, 0.8489], ["O", 0.0968, 0.0547, 0.3872], ["O", 0.2256, 0.4035, 0.5045], ["O", 0.6452, 0.2491, 0.8555], ["Mg", 0.8364, 0.3881, 0.8299], ["Mg", 0.7052, 0.6164, 0.2608], ["Mg", 0.3115, 0.6103, 0.5128], ["O", 0.6413, 0.2049, 0.3714], ["O", 0.6583, 0.9101, 0.4951], ["O", 0.6873, 0.6816, 0.4855], ["Mg", 0.5938, 0.058, 0.6621], ["O", 0.4886, 0.1657, 0.2725], ["O", 0.1905, 0.4353, 0.8027], ["O", 0.8252, 0.9938, 0.6242], ["P", 0.5193, 0.8784, 0.4734], ["O", 0.9622, 0.0871, 0.5148], ["O", 0.0155, 0.685, 0.307], ["O", 0.5398, 0.2737, 0.6558], ["O", 0.4627, 0.5935, 0.8666], ["O", 0.1829, 0.9132, 0.7188], ["O", 0.7853, 0.227, 0.6619], ["P", 0.6548, 0.1508, 0.4264], ["O", 0.6825, 0.4861, 0.4177], ["O", 0.9449, 0.4821, 0.3727], ["Mg", 0.3145, 0.8253, 0.5869], ["O", 0.9619, 0.8166, 0.5091], ["O", 0.9725, 0.4117, 0.5444], ["O", 0.7803, 0.0174, 0.8185], ["P", 0.5199, 0.1431, 0.8234], ["O", 0.5629, 0.8362, 0.6337], ["Mg", 0.854, 0.673, 0.4459], ["Mg", 0.3808, 0.6568, 0.6536], ["O", 0.797, 0.7662, 0.8251], ["P", 0.7052, 0.8413, 0.6313], ["O", 0.3414, 0.5505, 0.2981], ["O", 0.2748, 0.7129, 0.8673], ["O", 0.3461, 0.4759, 0.4114], ["O", 0.9985, 0.4711, 0.6685], ["Mg", 0.7419, 0.4062, 0.3607], ["O", 0.1401, 0.6222, 0.4884], ["P", 0.9222, 0.5727, 0.2587], ["O", 0.2042, 0.9035, 0.5514], ["Mg", 0.8338, 0.9031, 0.4884], ["O", 0.5304, 0.4817, 0.3139], ["O", 0.3518, 0.2038, 0.3625], ["O", 0.6574, 0.5061, 0.5563], ["O", 0.3183, 0.3115, 0.7278], ["O", 0.0403, 0.7405, 0.4004], ["O", 0.5068, 0.2171, 0.7716], ["O", 0.3758, 0.0589, 0.8492], ["O", 0.8761, 0.5257, 0.4863], ["O", 0.2847, 0.1221, 0.6408], ["O", 0.004, 0.8728, 0.6099], ["O", 0.8408, 0.833, 0.4087], ["Mg", 0.6686, 0.4013, 0.4922], ["O", 0.5473, 0.9847, 0.4236], ["Mg", 0.0219, 0.0906, 0.5877], ["Mg", 0.3376, 0.131, 0.7188], ["O", 0.0002, 0.0351, 0.7335], ["O", 0.7816, 0.9808, 0.3504], ["P", 0.6474, 0.9598, 0.7858], ["O", 0.3201, 0.3366, 0.2527], ["O", 0.4689, 0.5705, 0.5433], ["O", 0.8762, 0.5809, 0.8362], ["O", 0.2684, 0.6198, 0.5881], ["O", 0.2827, 0.7842, 0.7682], ["P", 0.4207, 0.4637, 0.7092], ["O", 0.421, 0.2408, 0.5582], ["Mg", 0.3861, 0.0594, 0.5099], ["P", 0.0452, 0.8202, 0.559], ["O", 0.0732, 0.1902, 0.8311], ["O", 0.9699, 0.2742, 0.7287], ["Mg", 0.1318, 0.4693, 0.294], ["Mg", 0.3066, 0.1709, 0.2855], ["Mg", 0.9912, 0.8681, 0.6959], ["O", 0.3809, 0.5737, 0.7282], ["O", 0.4245, 0.7328, 0.4488], ["P", 0.4276, 0.1762, 0.6141], ["Mg", 0.8704, 0.084, 0.6981], ["O", 0.6804, 0.0077, 0.7261], ["O", 0.0103, 0.5078, 0.2437], ["Mg", 0.0174, 0.875, 0.3421], ["Mg", 0.2362, 0.8546, 0.8382], ["O", 0.0491, 0.8454, 0.8273], ["P", 0.7497, 0.8316, 0.3596], ["O", 0.1418, 0.9851, 0.2814], ["Mg", 0.6394, 0.3729, 0.7223], ["H", 0.9907, 0.2148, 0.2755], ["H", 0.566, 0.2302, 0.2498], ["H", 0.1182, 0.9332, 0.2477], ["H", 0.5298, 0.1621, 0.3074], ["H", 0.2949, 0.4172, 0.8922], ["H", 0.562, 0.6278, 0.8606], ["H", 0.4638, 0.6471, 0.8985], ["H", 0.2399, 0.6625, 0.9009]]}, "structure_after_r2scan": {"lattice_angstrom": [[10.97, 0.0, 0.0], [-5.485, 9.5, 0.0], [0.0, 0.0, 24.515]], "sites_fractional": [["W", 0.2015, 0.7332, 0.0558], ["S", 0.8669, 0.3986, 0.9921], ["S", 0.8663, 0.3996, 0.1202], ["W", 0.367, 0.0659, 0.0564], ["S", 0.0346, 0.7329, 0.9915], ["S", 0.0362, 0.7331, 0.1191], ["W", 0.2, 0.2323, 0.0568], ["S", 0.867, 0.8995, 0.9924], ["S", 0.8671, 0.8975, 0.1206], ["W", 0.3675, 0.5656, 0.0564], ["S", 0.031, 0.2297, 0.9936], ["S", 0.0333, 0.2323, 0.1212], ["W", 0.5337, 0.8997, 0.0561], ["S", 0.1998, 0.565, 0.993], ["S", 0.2009, 0.5662, 0.1203], ["W", 0.5341, 0.3989, 0.0568], ["S", 0.2006, 0.0666, 0.9922], ["S", 0.2002, 0.0653, 0.1205], ["W", 0.7003, 0.7322, 0.0562], ["S", 0.3684, 0.3983, 0.9933], ["S", 0.367, 0.3992, 0.1205], ["W", 0.866, 0.0647, 0.0572], ["S", 0.5337, 0.7328, 0.9922], ["S", 0.5339, 0.7333, 0.12], ["W", 0.7003, 0.2324, 0.0563], ["S", 0.3677, 0.9005, 0.9918], ["S", 0.3671, 0.899, 0.1203], ["W", 0.8677, 0.5662, 0.0559], ["S", 0.5337, 0.2324, 0.9925], ["S", 0.5337, 0.2321, 0.1207], ["W", 0.0341, 0.8991, 0.056], ["S", 0.7, 0.5652, 0.9921], ["S", 0.7011, 0.5658, 0.1199], ["W", 0.0328, 0.3983, 0.0567], ["S", 0.7012, 0.0662, 0.9923], ["S", 0.6992, 0.0655, 0.1208], ["O", 0.5994, 0.1954, 0.4761], ["P", 0.9016, 0.7071, 0.8112], ["O", 0.4263, 0.8891, 0.5173], ["O", 0.8063, 0.7775, 0.3124], ["Mg", 0.9401, 0.9802, 0.8162], ["P", 0.2581, 0.1095, 0.4068], ["O", 0.4238, 0.9915, 0.7095], ["O", 0.0112, 0.27, 0.3045], ["O", 0.1866, 0.6282, 0.354], ["O", 0.2751, 0.7618, 0.6656], ["O", 0.2715, 0.2318, 0.4494], ["O", 0.4587, 0.053, 0.5994], ["P", 0.6196, 0.6093, 0.5401], ["O", 0.1276, 0.2758, 0.6101], ["O", 0.4229, 0.4719, 0.6472], ["O", 0.5433, 0.0025, 0.8089], ["O", 0.5612, 0.4952, 0.7349], ["O", 0.804, 0.1775, 0.4379], ["Mg", 0.3188, 0.3623, 0.5791], ["P", 0.8852, 0.331, 0.7005], ["O", 0.8934, 0.6635, 0.221], ["O", 0.0796, 0.2869, 0.4193], ["O", 0.0106, 0.649, 0.5685], ["Mg", 0.5429, 0.5246, 0.3923], ["Mg", 0.9191, 0.1701, 0.3706], ["P", 0.0454, 0.6209, 0.3649], ["Mg", 0.0888, 0.429, 0.6099], ["Mg", 0.3774, 0.6525, 0.3712], ["O", 0.1962, 0.3819, 0.9016], ["Mg", 0.3379, 0.6363, 0.801], ["O", 0.8807, 0.6931, 0.7481], ["P", 0.286, 0.8511, 0.7154], ["O", 0.5269, 0.5755, 0.2266], ["P", 0.2259, 0.3449, 0.4429], ["Mg", 0.1192, 0.2407, 0.7528], ["O", 0.9666, 0.3366, 0.8635], ["O", 0.3033, 0.0283, 0.4425], ["O", 0.7327, 0.7737, 0.6829], ["Mg", 0.6775, 0.6986, 0.7573], ["O", 0.5909, 0.7239, 0.3687], ["O", 0.7762, 0.4669, 0.282], ["O", 0.7026, 0.7419, 0.5816], ["Mg", 0.965, 0.2438, 0.4957], ["P", 0.0015, 0.5446, 0.5188], ["P", 0.4279, 0.4806, 0.2714], ["O", 0.5578, 0.7868, 0.7868], ["O", 0.8066, 0.3653, 0.746], ["P", 0.0972, 0.3311, 0.8499], ["O", 0.1071, 0.0324, 0.3875], ["O", 0.2163, 0.3871, 0.5016], ["O", 0.6391, 0.2361, 0.856], ["Mg", 0.8299, 0.3765, 0.8312], ["Mg", 0.7072, 0.6165, 0.2598], ["Mg", 0.3063, 0.596, 0.5115], ["O", 0.6426, 0.1977, 0.372], ["O", 0.6554, 0.9015, 0.4961], ["O", 0.683, 0.674, 0.4854], ["Mg", 0.5867, 0.0451, 0.6614], ["O", 0.4839, 0.1487, 0.2711], ["O", 0.1836, 0.426, 0.8023], ["O", 0.8207, 0.9827, 0.6249], ["P", 0.5164, 0.87, 0.4744], ["O", 0.9606, 0.0769, 0.5165], ["O", 0.0114, 0.6772, 0.3079], ["O", 0.5259, 0.2626, 0.6583], ["O", 0.4563, 0.5824, 0.8671], ["O", 0.176, 0.8989, 0.7193], ["O", 0.7753, 0.2181, 0.6621], ["P", 0.6524, 0.1443, 0.4278], ["O", 0.681, 0.482, 0.4167], ["O", 0.9331, 0.4692, 0.3721], ["Mg", 0.3035, 0.8085, 0.5858], ["O", 0.9565, 0.8063, 0.5097], ["O", 0.9693, 0.4029, 0.5441], ["O", 0.7759, 0.0083, 0.8179], ["P", 0.5131, 0.1299, 0.8243], ["O", 0.5581, 0.8261, 0.6336], ["Mg", 0.8533, 0.6678, 0.4453], ["Mg", 0.3764, 0.646, 0.6528], ["O", 0.7954, 0.7589, 0.8265], ["P", 0.7001, 0.8303, 0.6318], ["O", 0.3417, 0.5456, 0.2975], ["O", 0.2801, 0.7047, 0.8675], ["O", 0.3416, 0.4674, 0.4101], ["O", 0.9912, 0.4602, 0.67], ["Mg", 0.7293, 0.3983, 0.3574], ["O", 0.1377, 0.6125, 0.4879], ["P", 0.9226, 0.5709, 0.2575], ["O", 0.1989, 0.8943, 0.5517], ["Mg", 0.8326, 0.8973, 0.4877], ["O", 0.5325, 0.4796, 0.3146], ["O", 0.3591, 0.1916, 0.3611], ["O", 0.6527, 0.496, 0.5551], ["O", 0.3117, 0.3016, 0.728], ["O", 0.0369, 0.7284, 0.4012], ["O", 0.4982, 0.2036, 0.7728], ["O", 0.3699, 0.0453, 0.8505], ["O", 0.8745, 0.519, 0.4857], ["O", 0.2731, 0.1058, 0.642], ["O", 0.9972, 0.8582, 0.6108], ["O", 0.8374, 0.8286, 0.409], ["Mg", 0.6687, 0.3967, 0.4903], ["O", 0.5462, 0.9784, 0.425], ["Mg", 0.0199, 0.0813, 0.589], ["Mg", 0.3296, 0.1187, 0.7198], ["O", 0.9972, 0.025, 0.735], ["O", 0.7792, 0.9786, 0.3502], ["P", 0.6415, 0.9485, 0.7859], ["O", 0.3224, 0.3314, 0.2534], ["O", 0.4632, 0.5588, 0.5423], ["O", 0.8674, 0.5689, 0.8373], ["O", 0.2629, 0.6057, 0.5874], ["O", 0.2778, 0.7715, 0.7677], ["P", 0.4152, 0.4532, 0.7092], ["O", 0.4095, 0.232, 0.5603], ["Mg", 0.3869, 0.0526, 0.5137], ["P", 0.0399, 0.8094, 0.5594], ["O", 0.0705, 0.1831, 0.8334], ["O", 0.9606, 0.2602, 0.7286], ["Mg", 0.1347, 0.468, 0.2894], ["Mg", 0.3058, 0.1618, 0.2845], ["Mg", 0.9863, 0.8558, 0.6968], ["O", 0.3747, 0.5632, 0.7276], ["O", 0.4217, 0.7253, 0.4489], ["P", 0.4172, 0.166, 0.6156], ["Mg", 0.8641, 0.0694, 0.6997], ["O", 0.6732, 0.9959, 0.7261], ["O", 0.0135, 0.5102, 0.2412], ["Mg", 0.0179, 0.8673, 0.3392], ["Mg", 0.2332, 0.8419, 0.8387], ["O", 0.0465, 0.8317, 0.8282], ["P", 0.7488, 0.8299, 0.3597], ["O", 0.1381, 0.9787, 0.2777], ["Mg", 0.6314, 0.3598, 0.7238], ["H", 0.984, 0.2118, 0.2724], ["H", 0.5548, 0.1891, 0.2431], ["H", 0.1114, 0.9294, 0.2435], ["H", 0.5292, 0.1458, 0.305], ["H", 0.2957, 0.4284, 0.8917], ["H", 0.5521, 0.5998, 0.866], ["H", 0.4621, 0.6559, 0.891], ["H", 0.2386, 0.6474, 0.8993]]}, "definitions": "The barrier for holes is the channel's valence edge less the insulator's, and that for electrons is the insulator's conduction edge less the channel's. By our own rule, the glass's valence edge passes over one filled level for every 20 anions, which in oxides usually puts it 0.2 to 0.7 eV under the highest, and with nitrogen can put it further. Its conduction edge passes over up to as many empty levels that are spread over fewer than ten atoms.", "run_times": ["r²SCAN and HSE06 on the channel in our DFT code, 2 runs (3 to 12 atoms): 22 to 28 s each on 16 vCPUs (AMD EPYC, Intel Xeon).", "melt, quench and vibrations of the glass with PET-MAD, 6 runs (117 atoms): 2,552 to 2,746 s each on 4 vCPUs (AMD EPYC).", "r²SCAN relaxation of the glass in our DFT code, 6 runs (117 atoms): 123 to 1,277 s each on 16 vCPUs (AMD EPYC, Intel Xeon).", "levels of the glass in our DFT code, once with HSE06 and twice with dielectric-dependent PBE0, 6 runs (117 atoms): 252 to 378 s each on 16 vCPUs (AMD EPYC, Intel Xeon).", "melt and quench of the film with PET-MAD, 16 runs (142 atoms): 2,325 to 3,486 s each on 4 vCPUs (AMD EPYC).", "relaxation of the sheet on the film with PET-MAD and D3, 16 runs (178 atoms): 477 to 823 s each on 4 vCPUs (AMD EPYC, Intel Xeon).", "r²SCAN+rVV10 relaxation of the stack in our DFT code, 16 runs (178 atoms): 69 to 253 s each on 16 vCPUs (AMD EPYC, Intel Xeon)."]}